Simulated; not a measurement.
{"formula": "Ta", "space_group": "P-42_1m", "property": "Raman spectrum", "method": {"name": "harmonic modes at Γ, from force constants by perturbation theory in r²SCAN", "program": "The DFT code, with our own scripts for the modes and their symmetries", "known_error": "In our tests on 8 metals, half of 23 measured Raman lines were met within 2.1%, but three were 13 to 15% off."}, "notes": ["The lines' areas aren't calculated.", "A negative frequency is an imaginary one.", "The k-points can move a metal's low modes far: in our tests a denser mesh raised one by half in one metal, and made a large imaginary one real in another.", "The values leave out spin–orbit coupling."], "caution": "Some of these results are doubtful; see the notes after them.", "values": {"lines_allowed_by_symmetry": 56, "strongest_line_cm-1": null, "strongest_line_percent_of_area": null, "strongest_line_efficiency_1e-9_per_cm_per_sr": null, "total_efficiency_1e-9_per_cm_per_sr": null, "lines": [{"frequency_cm-1": -4, "symmetry": "A1"}, {"frequency_cm-1": 55, "symmetry": "B1"}, {"frequency_cm-1": 60, "symmetry": "E"}, {"frequency_cm-1": 60, "symmetry": "B1"}, {"frequency_cm-1": 67, "symmetry": "E"}, {"frequency_cm-1": 70, "symmetry": "A1"}, {"frequency_cm-1": 77, "symmetry": "E"}, {"frequency_cm-1": 78, "symmetry": "B2"}, {"frequency_cm-1": 80, "symmetry": "E"}, {"frequency_cm-1": 85, "symmetry": "A1"}, {"frequency_cm-1": 90, "symmetry": "E"}, {"frequency_cm-1": 91, "symmetry": "B2"}, {"frequency_cm-1": 96, "symmetry": "B2"}, {"frequency_cm-1": 96, "symmetry": "E"}, {"frequency_cm-1": 96, "symmetry": "A1"}, {"frequency_cm-1": 99, "symmetry": "E"}, {"frequency_cm-1": 99, "symmetry": "B1"}, {"frequency_cm-1": 106, "symmetry": "B2"}, {"frequency_cm-1": 110, "symmetry": "E"}, {"frequency_cm-1": 113, "symmetry": "B1"}, {"frequency_cm-1": 117, "symmetry": "E"}, {"frequency_cm-1": 120, "symmetry": "B1"}, {"frequency_cm-1": 122, "symmetry": "A1"}, {"frequency_cm-1": 122, "symmetry": "E"}, {"frequency_cm-1": 125, "symmetry": "A1"}, {"frequency_cm-1": 128, "symmetry": "E"}, {"frequency_cm-1": 128, "symmetry": "B2"}, {"frequency_cm-1": 129, "symmetry": "B2"}, {"frequency_cm-1": 134, "symmetry": "A1"}, {"frequency_cm-1": 134, "symmetry": "B2"}, {"frequency_cm-1": 135, "symmetry": "E"}, {"frequency_cm-1": 141, "symmetry": "A1"}, {"frequency_cm-1": 142, "symmetry": "B1"}, {"frequency_cm-1": 144, "symmetry": "E"}, {"frequency_cm-1": 144, "symmetry": "B1"}, {"frequency_cm-1": 149, "symmetry": "E"}, {"frequency_cm-1": 151, "symmetry": "E"}, {"frequency_cm-1": 154, "symmetry": "E"}, {"frequency_cm-1": 155, "symmetry": "E"}, {"frequency_cm-1": 155, "symmetry": "B2"}, {"frequency_cm-1": 157, "symmetry": "B2"}, {"frequency_cm-1": 160, "symmetry": "A1"}, {"frequency_cm-1": 160, "symmetry": "A1"}, {"frequency_cm-1": 161, "symmetry": "E"}, {"frequency_cm-1": 167, "symmetry": "A1"}, {"frequency_cm-1": 168, "symmetry": "E"}, {"frequency_cm-1": 169, "symmetry": "B1"}, {"frequency_cm-1": 173, "symmetry": "B2"}, {"frequency_cm-1": 185, "symmetry": "E"}, {"frequency_cm-1": 191, "symmetry": "B2"}, {"frequency_cm-1": 194, "symmetry": "B1"}, {"frequency_cm-1": 196, "symmetry": "A1"}, {"frequency_cm-1": 210, "symmetry": "E"}, {"frequency_cm-1": 231, "symmetry": "B2"}, {"frequency_cm-1": 233, "symmetry": "A1"}, {"frequency_cm-1": 234, "symmetry": "E"}], "optical_modes_by_where_symmetry_allows_them": {"Raman": "13A1 + 9B1", "Raman and infrared": "12B2 + 22E", "neither Raman nor infrared": "9A2"}}, "structure": {"cell": {"a": 10.212, "c": 5.303}, "sites": [["Ta", "2c", 0, 0.5, 0.2526], ["Ta", "4e", 0.1051, 0.6051, 0.7532], ["Ta", "4e", 0.3187, 0.8187, 0.0003], ["Ta", "4e", 0.3188, 0.8188, 0.4987], ["Ta", "8f", 0.0345, 0.8717, 0.7524], ["Ta", "8f", 0.0674, 0.7607, 0.2523]], "relaxed_in": "r²SCAN", "starting_structure": "a measured one from the Crystallography Open Database"}, "ground_state": {"method": "r²SCAN", "program": "dft", "energy_above_hull_meV_per_atom": 0, "magnetic_order": "none"}, "notes_on_the_results": {"notes": ["In frozen waves, with the same functional and other k-points, the mode nearest to the one at 4i cm⁻¹ lies at 11, so that frequency is doubtful.", "In r²SCAN the crystal has no gap, so any laser would be in resonance.", "The lowest frequency is too near zero to tell whether the crystal would distort, since for such a vibration a real one under 20 cm⁻¹ can't be told from an imaginary one.", "A separate calculation of its harmonic spectrum, by frozen waves, found no imaginary mode at its own wavevectors.", "The remaining notes are on the crystal's structure and ground state.", "The crystal's structure is within 0.1 Å of space group P4_2/mnm."]}, "run_times": {"this_property": ["r²SCAN DFPT Γ-point phonons with their ground state (30 atoms, 160 k-points): 2.7 h on 16 vCPUs (AMD EPYC)."]}}